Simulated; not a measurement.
{"formula": "BaCa(O2)2", "space_group": "P-1", "property": "dielectric response", "method": {"name": "r²SCAN perturbation theory, at 0 K", "program": "dft", "known_error": "In our tests against measurements, in r²SCAN, electronic permittivities of main-group and closed-shell compounds were typically 4% too high (65 crystals), and static ones under 20 were 4% off (85, mostly measured at room temperature)."}, "notes": ["The indices and the reflectance, at normal incidence, hold well below the gap and above the vibrations, and the polarisability is by Clausius and Mossotti's relation. A single permittivity is a mean over directions, and the single index and the reflectance follow from the mean electronic permittivity. The principal indices are listed lowest first, and the birefringence is their spread.", "Tensors have x along a and y in the plane of a and b, and a Born tensor is that of the atom at its site's listed position, with a row for each direction of the field. An element's sites are numbered in the structure's order.", "The listed frequencies are harmonic, at Γ and transverse, with each degenerate set given once. Stability away from Γ wasn't calculated.", "The remaining notes are on the crystal's structure and ground state.", "The gap in r²SCAN is typically 20 to 30% too narrow, by our tests."], "values": {"static_permittivity": 13.8, "electronic_permittivity": 3.33, "ionic_permittivity": 10.5, "refractive_index": 1.82, "principal_refractive_indices": [1.768, 1.806, 1.897], "birefringence": 0.128, "reflectance_below_the_gap": 0.085, "electronic_polarisability_Å3_per_formula_unit": 9.44, "static_permittivity_tensor": [[10.6, 0.7, 0.6], [0.7, 17.4, 1.0], [0.6, 1.0, 13.4]], "electronic_permittivity_tensor": [[3.25, 0.15, 0.13], [0.15, 3.41, 0.1], [0.13, 0.1, 3.33]], "born_charges_e": [{"site": "Ba", "mean": 2.74, "tensor": [[2.65, -0.19, -0.07], [-0.18, 2.96, -0.07], [0.02, 0, 2.61]]}, {"site": "Ca", "mean": 2.54, "tensor": [[2.64, -0.11, 0.11], [0.15, 2.4, 0.08], [-0.12, -0.12, 2.58]]}, {"site": "O1", "mean": -1.31, "tensor": [[-1.35, 0.03, -0.06], [-0.11, -1.23, -0.04], [-0.04, -0.02, -1.36]]}, {"site": "O2", "mean": -1.33, "tensor": [[-1.3, 0.12, 0.04], [0.13, -1.45, 0.04], [0.09, 0.08, -1.24]]}], "infrared_active_frequencies_cm-1": [97, 119, 122, 140, 204, 233, 238, 254, 357], "permittivity_that_each_adds": [0.37, 2.0, 0.71, 3.21, 1.46, 0.64, 1.19, 0.38, 0.51], "other_optical_frequencies_cm-1": [184, 254, 276, 322, 898, 930], "highest_polar_longitudinal_frequency_cm-1": 457}, "structure": {"cell": {"a": 3.963, "b": 4.114, "c": 5.643, "alpha": 88.51, "beta": 87.45, "gamma": 80.05}, "sites": [["Ba", "1a", 0, 0, 0], ["Ca", "1h", 0.5, 0.5, 0.5], ["O", "2i", 0.0641, 0.1594, 0.4968], ["O", "2i", 0.4251, 0.4318, 0.8997]], "relaxed_in": "r²SCAN", "starting_structure": "a calculated one from the Open Quantum Materials Database"}, "ground_state": {"method": "r²SCAN", "program": "dft", "energy_above_hull_meV_per_atom": 72, "magnetic_order": "none"}, "notes_on_the_results": {"notes": ["Of the 10.5 that the ions add to the mean permittivity, 3.21 comes from the vibration at 140 cm⁻¹ (kinetic energy 59% O and 38% Ca), 2.00 from that at 119 cm⁻¹ (50% O, 36% Ba and 14% Ca) and 1.46 from that at 204 cm⁻¹ (79% O and 14% Ba). The lowest vibration that adds 0.1 or more is at 97 cm⁻¹ (59% Ca, 25% Ba and 16% O), and adds 0.37. The polar vibrations' mean frequency, weighted by what each adds and taken over inverse squares, is 149 cm⁻¹.", "The lowest optical vibration's kinetic energy is 59% Ca, 25% Ba and 16% O, and the highest one's 100% O.", "The structure's symmetry forbids piezoelectricity."]}, "run_times": {"this_property": ["r²SCAN DFPT Γ-point phonons, permittivity and Born charges with their ground state (6 atoms, 100 k-points, further k-points of its own for the field's response): 18 s on 16 vCPUs (AMD EPYC)."]}}